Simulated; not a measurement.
{"material": "amorphous SiO₂/largely crystalline HfO₂ with an oxide layer of 50% Ho and 50% Tl", "family": "dipole layers between amorphous silica and largely crystalline hafnia", "design": {"dopant": "Ho", "codopant": "Tl", "share": 50}, "added_cations_1e14_per_cm2": {"Ho": 3.63, "Tl": 3.63}, "method": "Learned potentials made this structure. NEP89 quenched the two films, and PET-MAD relaxed them, and then, with every mass set to 25 u, melted the middle of the stack at 5000 K, held it at 3200 K for 4.5 ps, cooled it to 1400 K in 9 ps and then to 100 K, and relaxed it. r²SCAN in our DFT code at 500 eV (PAW, Γ point, dipole correction) then relaxed it for up to 12 steps, towards 0.12 eV/Å. Atoms tagged 0 stayed where the potentials put them, and those tagged 2 moved as one body. The undoped stacks' and crystalline oxides' values were calculated beforehand in our DFT code, with the same PAW files. A threshold shift is the vacuum step of a blank, which is the same stack with a layer of HfO₂, less this stack's. The learned potential is poor for open 4f shells, so it melted Y in place of Ho, and only the DFT relaxation tells the two apart. There Ho is trivalent, with its 4f electrons held in the core, so their levels are left out of the gap.", "check_against_measurements": "This method missed its check: for six elements, differences between mean shifts were 0.32 V off, where 0.25 was allowed and predicting no change gives 0.44. That supports a large change's direction, and not its size. The other quantities are unchecked. No measured shift was compared for Ho. No measured shift was compared for Tl.", "limits": "There is no silicon channel, gate metal or fixed charge, and the layer was put at the interface by hand. The potentials have no explicit long-range electrostatics. PET-MAD's energies favour large dipoles more than r²SCAN's do, so it probably exaggerates differences between layers. The slab's free faces can set its gap. The melt's height is fixed by an assumed volume for each oxide, which the added thickness mostly repeats.", "note": "This is one small glass. Its step scatters from glass to glass by 0.6 to 1.2 V, depending on the layer, so only the mean of many is a prediction. A state's shares are as our DFT code divides it among the atoms, and another division would give other shares.", "caution": "Some of these results are doubtful; see the notes after them.", "zero_of_the_shifts": "The blank only adds HfO₂ to HfO₂, which should shift nothing, yet its vacuum step lies 0.26 ± 0.05 V from that of the stack with no layer, for an unknown cause. So the zero of these shifts is unsure by about that much, and those from the blank were mostly more negative than the measured ones.", "threshold_shift_of_all_cells_V": {"mean": -0.807, "standard_error": 0.076, "cells": 126, "mean_from_the_stack_with_no_layer": -0.536}, "r2SCAN": {"vacuum_step_hafnia_less_silica_eV": -1.109, "slab_gap_eV": 3.378, "highest_filled_state_shares": {"O": 0.66, "Si": 0.01, "Hf": 0.02, "Tl": 0.3, "Ho": 0.01}, "lowest_empty_state_shares": {"O": 0.34, "Si": 0.02, "Hf": 0.03, "Tl": 0.49, "Ho": 0.12}, "threshold_shift_V": -0.508, "largest_force_left_eV_per_angstrom": 0.113, "dopants": {"Ho": {"effective_coordination_number": 4.96, "oxygen_bond_angstrom": 2.242, "share_of_its_oxygens_on_Si": 0.33, "share_of_its_oxygens_on_Hf": 0.72}, "Tl": {"effective_coordination_number": 3.43, "oxygen_bond_angstrom": 2.625, "share_of_its_oxygens_on_Si": 0.85, "share_of_its_oxygens_on_Hf": 0.15}}, "Si_O_Si_bridges": 44, "oxygens_on_one_Si": 8, "O_O_bonds": 0}, "structure_from_the_learned_potentials": {"cell_angstrom": [10.5, 10.5, 29.0], "elements": "O O O O Si O Si O O O O O Si O O Si Si Si O Si Si O O O Si O Si O O Si O O O Si O O O O O Si Si O O Si O O O O O Si Si O O O O O O Si Si O Si O O O Si Si O O Si O O Si O O Hf Hf O O O O O O O O O Hf Hf O Hf O Hf Hf Hf Hf O O Hf O Hf O O O O O O O O Hf Hf O Hf Hf Hf O O O Hf O O O O O O Hf O Hf O O O O O O Hf Hf O O O Hf O O O O Hf Hf Tl O Ho O Tl Ho Tl Ho O O Ho O O O Tl O", "tags": "1011000011011110101110010000111011011111000100010111010000001110010100101121121211222112121112222122121112122222112222212112111112122121111222121111111111111111", "positions_angstrom": [[2.911, 9.228, 9.21], [8.443, 6.073, 7.813], [4.565, 4.907, 13.818], [2.11, 3.978, 13.79], [9.724, 2.888, 8.294], [2.887, 0.908, 7.998], [4.263, 3.494, 6.966], [10.034, 6.24, 5.803], [9.729, 0.532, 11.871], [6.956, 4.416, 12.768], [4.219, 4.968, 6.3], [9.918, 6.475, 10.309], [4.176, 2.927, 10.144], [4.677, 7.828, 10.195], [2.442, 9.052, 13.893], [7.697, 0.242, 5.824], [0.104, 1.435, 10.888], [8.454, 5.959, 6.18], [6.511, 6.249, 14.903], [2.307, 7.572, 13.315], [4.937, 7.652, 11.784], [3.634, 6.554, 8.161], [2.22, 6.694, 5.997], [5.982, 6.393, 11.683], [1.938, 1.7, 6.912], [7.77, 4.581, 5.589], [6.352, 8.117, 6.083], [4.83, 7.526, 5.939], [7.739, 5.087, 10.209], [2.854, 0.348, 9.483], [5.527, 3.765, 10.59], [3.028, 2.708, 6.21], [8.919, 8.724, 8.848], [9.002, 5.565, 9.284], [8.655, 2.882, 7.107], [9.611, 1.958, 9.662], [5.34, 8.958, 12.62], [3.542, 7.099, 12.394], [1.496, 0.777, 10.266], [6.158, 4.802, 14.212], [7.491, 9.409, 8.467], [9.236, 10.458, 5.38], [0.541, 7.594, 7.898], [3.13, 5.082, 14.542], [6.641, 9.567, 5.351], [3.904, 3.24, 8.559], [10.012, 4.357, 8.929], [6.879, 9.814, 9.882], [6.643, 8.289, 7.666], [3.331, 7.628, 9.37], [6.51, 4.92, 11.269], [0.706, 2.652, 11.885], [7.672, 0.173, 7.458], [3.239, 4.618, 16.077], [0.144, 10.117, 7.665], [0.609, 8.67, 5.496], [5.844, 3.1, 6.795], [0.024, 8.908, 8.746], [0.727, 7.261, 6.297], [7.322, 1.73, 5.272], [0.75, 7.276, 10.806], [2.129, 6.819, 10.121], [0.502, 8.814, 10.273], [1.306, 0.767, 5.74], [0.179, 10.134, 6.035], [2.191, 2.778, 12.604], [0.671, 2.4, 7.713], [0.923, 7.351, 12.414], [3.73, 6.478, 6.564], [7.495, 7.1, 5.537], [4.117, 1.228, 10.181], [7.357, 3.101, 6.178], [10.278, 7.091, 18.085], [2.687, 3.201, 18.033], [7.423, 6.975, 23.3], [1.26, 3.368, 19.642], [7.972, 3.048, 17.704], [8.571, 1.725, 23.728], [5.01, 5.224, 19.97], [8.897, 3.476, 21.915], [5.267, 3.308, 18.027], [0.094, 10.242, 18.047], [3.321, 5.221, 23.726], [0.923, 3.472, 21.722], [0.884, 8.724, 23.681], [1.309, 10.368, 19.646], [9.588, 1.672, 17.91], [8.572, 8.723, 23.728], [6.558, 3.441, 19.615], [6.172, 3.477, 21.716], [3.725, 8.508, 18.285], [3.88, 1.563, 18.489], [1.16, 6.867, 19.585], [7.423, 3.475, 23.302], [3.327, 8.728, 23.725], [6.13, 8.726, 23.67], [4.763, 8.727, 22.195], [10.284, 8.727, 20.119], [10.014, 8.726, 22.206], [3.326, 1.726, 23.724], [2.634, 6.825, 18.032], [3.642, 3.475, 21.907], [0.078, 3.557, 18.04], [6.507, 3.52, 15.108], [2.832, 10.346, 18.147], [3.647, 6.976, 21.915], [7.658, 7.533, 17.556], [4.762, 1.727, 22.195], [7.426, 10.474, 23.302], [0.882, 1.727, 23.683], [10.014, 1.726, 22.207], [2.176, 3.474, 23.305], [6.692, 0.128, 19.641], [6.425, 9.576, 15.26], [8.895, 6.978, 21.91], [6.126, 5.226, 23.672], [2.176, 6.975, 23.306], [6.173, 6.974, 21.714], [0.925, 6.978, 21.721], [7.526, 5.272, 19.506], [3.646, 10.478, 21.908], [10.311, 5.224, 20.064], [5.09, 1.752, 20.126], [2.181, 10.475, 23.307], [2.294, 8.572, 19.834], [6.413, 7.01, 19.538], [8.115, 0.135, 17.958], [10.378, 1.671, 19.884], [0.126, 1.733, 16.155], [0.878, 5.23, 23.674], [2.353, 5.104, 19.729], [8.568, 5.228, 23.725], [4.76, 5.225, 22.197], [3.756, 5.079, 18.236], [6.13, 1.728, 23.669], [5.022, 8.621, 19.892], [5.516, 0.349, 18.055], [9.134, 8.822, 18.438], [7.613, 8.742, 19.816], [8.899, 10.475, 21.916], [0.925, 10.474, 21.726], [6.174, 10.474, 21.715], [6.212, 7.824, 16.127], [10.01, 5.228, 22.201], [6.257, 0.661, 11.643], [3.139, 3.274, 11.356], [2.161, 2.536, 15.802], [4.288, 8.568, 16.279], [8.353, 8.76, 11.728], [6.336, 1.948, 16.547], [0.162, 10.15, 14.253], [9.158, 5.165, 18.13], [5.209, 6.783, 17.883], [4.056, 1.433, 16.128], [4.299, 10.051, 14.642], [2.326, 6.473, 14.505], [2.586, 1.548, 13.574], [2.396, 1.619, 19.942], [8.897, 2.512, 13.571], [7.642, 1.815, 19.98]]}, "structure_after_r2SCAN": {"cell_angstrom": [10.5, 10.5, 29.0], "elements": "O O O O Si O Si O O O O O Si O O Si Si Si O Si Si O O O Si O Si O O Si O O O Si O O O O O Si Si O O Si O O O O O Si Si O O O O O O Si Si O Si O O O Si Si O O Si O O Si O O Hf Hf O O O O O O O O O Hf Hf O Hf O Hf Hf Hf Hf O O Hf O Hf O O O O O O O O Hf Hf O Hf Hf Hf O O O Hf O O O O O O Hf O Hf O O O O O O Hf Hf O O O Hf O O O O Hf Hf Tl O Ho O Tl Ho Tl Ho O O Ho O O O Tl O", "tags": "1011000011011110101110010000111011011111000100010111010000001110010100101121121211222112121112222122121112122222112222212112111112122121111222121111111111111111", "positions_angstrom": [[2.907, 9.166, 9.195], [8.443, 6.073, 7.813], [4.628, 4.451, 13.596], [2.075, 3.621, 13.661], [9.724, 2.888, 8.294], [2.887, 0.908, 7.998], [4.263, 3.494, 6.966], [10.034, 6.24, 5.803], [9.623, 0.411, 11.758], [7.062, 3.964, 12.534], [4.219, 4.968, 6.3], [9.846, 6.435, 10.318], [4.152, 2.79, 10.086], [4.654, 7.698, 10.206], [2.504, 8.602, 13.983], [7.697, 0.242, 5.824], [0.009, 1.317, 10.793], [8.454, 5.959, 6.18], [6.754, 5.543, 14.632], [2.341, 7.163, 13.308], [4.955, 7.305, 11.734], [3.634, 6.554, 8.161], [2.22, 6.694, 5.997], [5.96, 6.043, 11.579], [1.938, 1.7, 6.912], [7.77, 4.581, 5.589], [6.352, 8.117, 6.083], [4.83, 7.526, 5.939], [7.715, 4.911, 10.063], [2.804, 0.275, 9.451], [5.563, 3.472, 10.505], [3.028, 2.708, 6.21], [8.921, 8.739, 8.855], [8.978, 5.529, 9.262], [8.655, 2.882, 7.107], [9.538, 1.908, 9.596], [5.423, 8.558, 12.597], [3.562, 6.756, 12.343], [1.4, 0.668, 10.162], [6.221, 4.169, 13.948], [7.491, 9.409, 8.467], [9.236, 10.458, 5.38], [0.541, 7.594, 7.898], [3.211, 4.589, 14.379], [6.641, 9.567, 5.351], [3.904, 3.24, 8.559], [10.012, 4.357, 8.929], [6.847, 9.812, 9.863], [6.643, 8.289, 7.666], [3.303, 7.572, 9.377], [6.553, 4.614, 11.141], [0.632, 2.515, 11.77], [7.672, 0.173, 7.458], [3.424, 3.892, 15.809], [0.144, 10.117, 7.665], [0.609, 8.67, 5.496], [5.844, 3.1, 6.795], [0.024, 8.908, 8.746], [0.727, 7.261, 6.297], [7.322, 1.73, 5.272], [0.719, 7.177, 10.794], [2.094, 6.75, 10.085], [0.494, 8.725, 10.284], [1.306, 0.767, 5.74], [0.179, 10.134, 6.035], [2.156, 2.552, 12.394], [0.671, 2.4, 7.713], [0.951, 7.073, 12.399], [3.73, 6.478, 6.564], [7.495, 7.1, 5.537], [4.063, 1.111, 10.166], [7.357, 3.101, 6.178], [10.642, 6.081, 17.627], [3.024, 2.262, 17.62], [7.812, 5.958, 22.835], [1.608, 2.399, 19.186], [8.292, 2.064, 17.134], [8.96, 0.708, 23.263], [5.408, 4.214, 19.541], [9.286, 2.46, 21.45], [5.593, 2.366, 17.587], [0.448, 9.258, 17.583], [3.71, 4.204, 23.261], [1.312, 2.455, 21.257], [1.273, 7.708, 23.216], [1.68, 9.387, 19.184], [9.838, 0.696, 17.564], [8.961, 7.706, 23.263], [6.896, 2.463, 19.157], [6.561, 2.46, 21.251], [4.074, 7.516, 17.922], [4.212, 0.606, 18.025], [1.514, 5.882, 19.141], [7.812, 2.458, 22.837], [3.716, 7.712, 23.26], [6.52, 7.71, 23.204], [5.152, 7.71, 21.73], [10.675, 7.715, 19.656], [10.404, 7.709, 21.741], [3.715, 0.709, 23.259], [2.976, 5.864, 17.645], [4.031, 2.458, 21.442], [0.401, 2.552, 17.584], [6.453, 2.813, 14.755], [3.2, 9.359, 17.703], [4.036, 5.959, 21.45], [8.025, 6.526, 17.188], [5.151, 0.71, 21.73], [7.815, 9.457, 22.836], [1.271, 0.71, 23.218], [10.403, 0.709, 21.742], [2.565, 2.457, 22.84], [7.034, -0.862, 19.15], [6.757, 8.89, 15.035], [9.284, 5.961, 21.445], [6.515, 4.209, 23.207], [2.565, 5.958, 22.841], [6.562, 5.957, 21.249], [1.314, 5.961, 21.256], [7.904, 4.26, 19.023], [4.035, 9.461, 21.443], [10.679, 4.212, 19.584], [5.471, 0.751, 19.654], [2.57, 9.458, 22.842], [2.662, 7.602, 19.433], [6.816, 6.018, 19.106], [8.474, -0.925, 17.55], [10.731, 0.67, 19.448], [0.428, 0.758, 15.75], [1.268, 4.213, 23.208], [2.719, 4.123, 19.333], [8.958, 4.211, 23.26], [5.149, 4.208, 21.732], [4.107, 4.124, 17.85], [6.519, 0.711, 23.204], [5.427, 7.678, 19.456], [5.876, -0.56, 17.549], [9.496, 7.803, 18.02], [7.994, 7.746, 19.411], [9.288, 9.458, 21.451], [1.314, 9.457, 21.261], [6.563, 9.458, 21.25], [6.582, 7.084, 15.822], [10.399, 4.212, 21.736], [6.172, 0.538, 11.668], [3.056, 3.211, 11.198], [2.402, 1.791, 15.395], [4.635, 7.626, 15.924], [8.345, 8.695, 11.758], [6.602, 1.124, 16.029], [0.114, 9.073, 14.799], [9.525, 4.188, 17.666], [5.553, 5.858, 17.506], [4.276, 0.643, 15.736], [4.559, 9.259, 14.543], [2.429, 6.003, 14.448], [2.626, 1.256, 13.201], [2.746, 0.638, 19.486], [9.284, 1.989, 13.659], [8.042, 0.84, 19.399]]}, "notes_on_the_results": {"known_limit": "Where our DFT code holds a lanthanide's 4f shell in the core, it uses pslibrary's PAW files with an added f projector. That projector was set by agreement with VASP, so a repeat in VASP isn't wholly independent. "}, "run_times": ["melt and quench of 2 cells with the learned potential PET-MAD, 64 runs (160 atoms): 2,707 to 10,926 s each on 4 vCPUs (AMD EPYC, Intel Xeon).", "r²SCAN relaxation in our DFT code, 126 runs (160 atoms): 123 to 1,698 s each on 16 vCPUs (AMD EPYC, Intel Xeon).", "HSE06 single point in our DFT code, 4 runs (160 atoms): 469 to 783 s each on 16 vCPUs (AMD EPYC, Intel Xeon)."]}